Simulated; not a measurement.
{"formula": "BaAl2Si2O8", "space_group": "P2_1/c", "property": "infrared spectrum", "method": {"name": "r²SCAN, from the harmonic vibrations at Γ and the Born charges", "program": "dft", "known_error": "In our tests of r²SCAN on 200 measured infrared and Raman lines of 41 crystals, half of the frequencies were within 1.6% and nine in ten within 7%, soft ones worst, but no intensity was compared with a measurement."}, "notes": ["By symmetry, the optical modes are 39Ag + 39Bg, seen in Raman spectra alone; and 38Au + 37Bu, seen in infrared spectra alone.", "Only a few kinds of bond are examined in naming a mode's motion, so it may also stretch others.", "The lines are at their harmonic, transverse frequencies. Stability away from Γ wasn't calculated. Intensities are areas, averaged over directions and for a mole of the formula as it's written. A relative one has the largest as 100, and is null where symmetry forbids the line. Brackets give the direction of the field that is absorbed. Only the main shares of the kinetic energy are given.", "The remaining notes are on the crystal's structure and ground state.", "The gap in r²SCAN is typically 20 to 30% too narrow, by our tests."], "values": {"infrared_active_lines": 75, "strongest_line_cm-1": 953, "its_intensity_km_per_mol": 1204, "total_intensity_km_per_mol": 8586, "highest_polar_longitudinal_frequency_cm-1": 1129, "lines": [{"frequency_cm-1": 66, "symmetry": "Ag", "relative_intensity": null, "raman_active": true, "kinetic_energy": "Ba 86%"}, {"frequency_cm-1": 66, "symmetry": "Bg", "relative_intensity": null, "raman_active": true, "kinetic_energy": "Ba 86%"}, {"frequency_cm-1": 71, "symmetry": "Bu (⊥ b)", "relative_intensity": 2, "raman_active": false, "kinetic_energy": "O 58%, Si 16%, Al 15%"}, {"frequency_cm-1": 74, "symmetry": "Ag", "relative_intensity": null, "raman_active": true, "kinetic_energy": "Ba 84%"}, {"frequency_cm-1": 78, "symmetry": "Au (∥ b)", "relative_intensity": 0, "raman_active": false, "kinetic_energy": "Ba 88%"}, {"frequency_cm-1": 78, "symmetry": "Bg", "relative_intensity": null, "raman_active": true, "kinetic_energy": "Ba 85%"}, {"frequency_cm-1": 85, "symmetry": "Bu (⊥ b)", "relative_intensity": 3, "raman_active": false, "kinetic_energy": "Ba 79%"}, {"frequency_cm-1": 88, "symmetry": "Au (∥ b)", "relative_intensity": 0, "raman_active": false, "kinetic_energy": "Ba 96%"}, {"frequency_cm-1": 89, "symmetry": "Ag", "relative_intensity": null, "raman_active": true, "kinetic_energy": "Ba 42%, O 42%"}, {"frequency_cm-1": 94, "symmetry": "Bg", "relative_intensity": null, "raman_active": true, "kinetic_energy": "Ba 93%"}, {"frequency_cm-1": 104, "symmetry": "Bu (⊥ b)", "relative_intensity": 3, "raman_active": false, "kinetic_energy": "Ba 50%, O 43%"}, {"frequency_cm-1": 104, "symmetry": "Ag", "relative_intensity": null, "raman_active": true, "kinetic_energy": "O 66%"}, {"frequency_cm-1": 108, "symmetry": "Au (∥ b)", "relative_intensity": 3, "raman_active": false, "kinetic_energy": "O 50%, Ba 37%"}, {"frequency_cm-1": 112, "symmetry": "Ag", "relative_intensity": null, "raman_active": true, "kinetic_energy": "Ba 46%, O 38%"}, {"frequency_cm-1": 117, "symmetry": "Bu (⊥ b)", "relative_intensity": 6, "raman_active": false, "kinetic_energy": "Ba 48%, O 31%"}, {"frequency_cm-1": 122, "symmetry": "Bu (⊥ b)", "relative_intensity": 2, "raman_active": false, "kinetic_energy": "O 57%, Ba 32%"}, {"frequency_cm-1": 124, "symmetry": "Au (∥ b)", "relative_intensity": 3, "raman_active": false, "kinetic_energy": "O 63%, Ba 20%"}, {"frequency_cm-1": 128, "symmetry": "Bg", "relative_intensity": null, "raman_active": true, "kinetic_energy": "O 87%"}, {"frequency_cm-1": 128, "symmetry": "Ag", "relative_intensity": null, "raman_active": true, "kinetic_energy": "O 78%"}, {"frequency_cm-1": 134, "symmetry": "Au (∥ b)", "relative_intensity": 0, "raman_active": false, "kinetic_energy": "O 55%, Al 23%, Si 18%"}, {"frequency_cm-1": 136, "symmetry": "Bg", "relative_intensity": null, "raman_active": true, "kinetic_energy": "O 61%, Al 15%"}, {"frequency_cm-1": 146, "symmetry": "Ag", "relative_intensity": null, "raman_active": true, "kinetic_energy": "O 72%"}, {"frequency_cm-1": 148, "symmetry": "Bg", "relative_intensity": null, "raman_active": true, "kinetic_energy": "O 54%, Si 20%, Al 19%"}, {"frequency_cm-1": 151, "symmetry": "Au (∥ b)", "relative_intensity": 0, "raman_active": false, "kinetic_energy": "O 59%, Si 21%, Al 20%"}, {"frequency_cm-1": 161, "symmetry": "Au (∥ b)", "relative_intensity": 0, "raman_active": false, "kinetic_energy": "O 68%, Si 16%"}, {"frequency_cm-1": 161, "symmetry": "Ag", "relative_intensity": null, "raman_active": true, "kinetic_energy": "O 64%, Si 18%, Al 16%"}, {"frequency_cm-1": 164, "symmetry": "Ag", "relative_intensity": null, "raman_active": true, "kinetic_energy": "O 72%, Al 17%"}, {"frequency_cm-1": 166, "symmetry": "Au (∥ b)", "relative_intensity": 0, "raman_active": false, "kinetic_energy": "O 72%"}, {"frequency_cm-1": 166, "symmetry": "Bg", "relative_intensity": null, "raman_active": true, "kinetic_energy": "O 89%"}, {"frequency_cm-1": 173, "symmetry": "Ag", "relative_intensity": null, "raman_active": true, "kinetic_energy": "O 62%, Si 20%, Al 17%"}, {"frequency_cm-1": 181, "symmetry": "Bu (⊥ b)", "relative_intensity": 0, "raman_active": false, "kinetic_energy": "O 75%"}, {"frequency_cm-1": 183, "symmetry": "Bg", "relative_intensity": null, "raman_active": true, "kinetic_energy": "O 84%"}, {"frequency_cm-1": 200, "symmetry": "Bg", "relative_intensity": null, "raman_active": true, "kinetic_energy": "O 66%"}, {"frequency_cm-1": 200, "symmetry": "Au (∥ b)", "relative_intensity": 0, "raman_active": false, "kinetic_energy": "O 68%, Si 22%"}, {"frequency_cm-1": 208, "symmetry": "Bu (⊥ b)", "relative_intensity": 1, "raman_active": false, "kinetic_energy": "O 84%"}, {"frequency_cm-1": 213, "symmetry": "Au (∥ b)", "relative_intensity": 0, "raman_active": false, "kinetic_energy": "O 85%"}, {"frequency_cm-1": 214, "symmetry": "Ag", "relative_intensity": null, "raman_active": true, "kinetic_energy": "O 78%"}, {"frequency_cm-1": 220, "symmetry": "Bg", "relative_intensity": null, "raman_active": true, "kinetic_energy": "O 73%, Si 18%"}, {"frequency_cm-1": 227, "symmetry": "Ag", "relative_intensity": null, "raman_active": true, "kinetic_energy": "Al 37%, O 36%, Si 26%"}, {"frequency_cm-1": 229, "symmetry": "Bu (⊥ b)", "relative_intensity": 0, "raman_active": false, "kinetic_energy": "O 91%"}, {"frequency_cm-1": 232, "symmetry": "Bg", "relative_intensity": null, "raman_active": true, "kinetic_energy": "O 72%, Si 16%"}, {"frequency_cm-1": 234, "symmetry": "Ag", "relative_intensity": null, "raman_active": true, "kinetic_energy": "O 71%, Si 19%"}, {"frequency_cm-1": 239, "symmetry": "Bu (⊥ b)", "relative_intensity": 0, "raman_active": false, "kinetic_energy": "O 73%"}, {"frequency_cm-1": 243, "symmetry": "Au (∥ b)", "relative_intensity": 2, "raman_active": false, "kinetic_energy": "O 82%"}, {"frequency_cm-1": 244, "symmetry": "Bg", "relative_intensity": null, "raman_active": true, "kinetic_energy": "O 44%, Si 33%, Al 23%"}, {"frequency_cm-1": 246, "symmetry": "Bg", "relative_intensity": null, "raman_active": true, "kinetic_energy": "O 64%, Al 18%, Si 17%"}, {"frequency_cm-1": 258, "symmetry": "Bu (⊥ b)", "relative_intensity": 0, "raman_active": false, "kinetic_energy": "O 80%"}, {"frequency_cm-1": 269, "symmetry": "Au (∥ b)", "relative_intensity": 2, "raman_active": false, "kinetic_energy": "O 69%, Al 21%"}, {"frequency_cm-1": 271, "symmetry": "Ag", "relative_intensity": null, "raman_active": true, "kinetic_energy": "O 75%, Al 17%"}, {"frequency_cm-1": 278, "symmetry": "Bu (⊥ b)", "relative_intensity": 3, "raman_active": false, "kinetic_energy": "O 79%"}, {"frequency_cm-1": 285, "symmetry": "Bg", "relative_intensity": null, "raman_active": true, "kinetic_energy": "O 68%, Al 27%"}, {"frequency_cm-1": 287, "symmetry": "Au (∥ b)", "relative_intensity": 2, "raman_active": false, "kinetic_energy": "O 80%"}, {"frequency_cm-1": 295, "symmetry": "Bu (⊥ b)", "relative_intensity": 0, "raman_active": false, "kinetic_energy": "O 63%, Si 25%"}, {"frequency_cm-1": 300, "symmetry": "Ag", "relative_intensity": null, "raman_active": true, "kinetic_energy": "O 74%, Al 17%"}, {"frequency_cm-1": 302, "symmetry": "Bg", "relative_intensity": null, "raman_active": true, "kinetic_energy": "O 73%, Al 18%"}, {"frequency_cm-1": 318, "symmetry": "Au (∥ b)", "relative_intensity": 0, "raman_active": false, "kinetic_energy": "O 71%, Al 21%"}, {"frequency_cm-1": 319, "symmetry": "Bu (⊥ b)", "relative_intensity": 0, "raman_active": false, "kinetic_energy": "O 68%, Al 20%"}, {"frequency_cm-1": 324, "symmetry": "Bg", "relative_intensity": null, "raman_active": true, "kinetic_energy": "O 75%, Al 17%"}, {"frequency_cm-1": 337, "symmetry": "Bu (⊥ b)", "relative_intensity": 0, "raman_active": false, "kinetic_energy": "O 83%"}, {"frequency_cm-1": 341, "symmetry": "Au (∥ b)", "relative_intensity": 0, "raman_active": false, "kinetic_energy": "O 85%"}, {"frequency_cm-1": 349, "symmetry": "Au (∥ b)", "relative_intensity": 2, "raman_active": false, "kinetic_energy": "O 74%, Al 23%"}, {"frequency_cm-1": 353, "symmetry": "Bg", "relative_intensity": null, "raman_active": true, "kinetic_energy": "O 67%, Si 18%"}, {"frequency_cm-1": 356, "symmetry": "Bg", "relative_intensity": null, "raman_active": true, "kinetic_energy": "O 74%, Al 24%"}, {"frequency_cm-1": 361, "symmetry": "Ag", "relative_intensity": null, "raman_active": true, "kinetic_energy": "O 82%"}, {"frequency_cm-1": 364, "symmetry": "Bu (⊥ b)", "relative_intensity": 0, "raman_active": false, "kinetic_energy": "O 51%, Al 45%"}, {"frequency_cm-1": 366, "symmetry": "Au (∥ b)", "relative_intensity": 0, "raman_active": false, "kinetic_energy": "O 78%"}, {"frequency_cm-1": 374, "symmetry": "Ag", "relative_intensity": null, "raman_active": true, "kinetic_energy": "O 76%"}, {"frequency_cm-1": 377, "symmetry": "Ag", "relative_intensity": null, "raman_active": true, "kinetic_energy": "O 65%, Al 26%"}, {"frequency_cm-1": 383, "symmetry": "Bg", "relative_intensity": null, "raman_active": true, "kinetic_energy": "O 68%, Al 24%"}, {"frequency_cm-1": 387, "symmetry": "Bu (⊥ b)", "relative_intensity": 10, "raman_active": false, "kinetic_energy": "O 64%, Al 28%"}, {"frequency_cm-1": 392, "symmetry": "Ag", "relative_intensity": null, "raman_active": true, "kinetic_energy": "O 72%, Al 20%"}, {"frequency_cm-1": 395, "symmetry": "Bu (⊥ b)", "relative_intensity": 5, "raman_active": false, "kinetic_energy": "O 78%, Al 18%"}, {"frequency_cm-1": 396, "symmetry": "Au (∥ b)", "relative_intensity": 18, "raman_active": false, "kinetic_energy": "O 70%, Al 19%"}, {"frequency_cm-1": 396, "symmetry": "Ag", "relative_intensity": null, "raman_active": true, "kinetic_energy": "O 68%, Al 25%"}, {"frequency_cm-1": 420, "symmetry": "Bu (⊥ b)", "relative_intensity": 16, "raman_active": false, "kinetic_energy": "O 68%, Al 22%"}, {"frequency_cm-1": 420, "symmetry": "Au (∥ b)", "relative_intensity": 3, "raman_active": false, "kinetic_energy": "O 68%, Al 22%"}, {"frequency_cm-1": 433, "symmetry": "Bu (⊥ b)", "relative_intensity": 9, "raman_active": false, "kinetic_energy": "O 68%, Si 17%"}, {"frequency_cm-1": 438, "symmetry": "Bg", "relative_intensity": null, "raman_active": true, "kinetic_energy": "O 73%"}, {"frequency_cm-1": 441, "symmetry": "Au (∥ b)", "relative_intensity": 2, "raman_active": false, "kinetic_energy": "O 64%, Al 24%"}, {"frequency_cm-1": 442, "symmetry": "Bu (⊥ b)", "relative_intensity": 19, "raman_active": false, "kinetic_energy": "O 72%, Si 19%"}, {"frequency_cm-1": 454, "symmetry": "Ag", "relative_intensity": null, "raman_active": true, "kinetic_energy": "O 67%, Al 24%"}, {"frequency_cm-1": 459, "symmetry": "Bg", "relative_intensity": null, "raman_active": true, "kinetic_energy": "O 63%, Al 18%, Si 18%"}, {"frequency_cm-1": 459, "symmetry": "Au (∥ b)", "relative_intensity": 0, "raman_active": false, "kinetic_energy": "O 77%"}, {"frequency_cm-1": 461, "symmetry": "Ag", "relative_intensity": null, "raman_active": true, "kinetic_energy": "O 76%, Si 19%"}, {"frequency_cm-1": 469, "symmetry": "Bg", "relative_intensity": null, "raman_active": true, "kinetic_energy": "O 84%"}, {"frequency_cm-1": 473, "symmetry": "Ag", "relative_intensity": null, "raman_active": true, "kinetic_energy": "O 73%, Si 15%"}, {"frequency_cm-1": 478, "symmetry": "Au (∥ b)", "relative_intensity": 12, "raman_active": false, "kinetic_energy": "O 77%, Si 17%"}, {"frequency_cm-1": 483, "symmetry": "Bu (⊥ b)", "relative_intensity": 3, "raman_active": false, "kinetic_energy": "O 89%"}, {"frequency_cm-1": 493, "symmetry": "Bg", "relative_intensity": null, "raman_active": true, "kinetic_energy": "O 72%, Al 16%"}, {"frequency_cm-1": 508, "symmetry": "Bu (⊥ b)", "relative_intensity": 4, "raman_active": false, "kinetic_energy": "O 64%, Si 21%, Al 15%"}, {"frequency_cm-1": 510, "symmetry": "Ag", "relative_intensity": null, "raman_active": true, "kinetic_energy": "O 86%"}, {"frequency_cm-1": 515, "symmetry": "Bg", "relative_intensity": null, "raman_active": true, "kinetic_energy": "O 75%"}, {"frequency_cm-1": 531, "symmetry": "Au (∥ b)", "relative_intensity": 0, "raman_active": false, "kinetic_energy": "O 73%"}, {"frequency_cm-1": 555, "symmetry": "Ag", "relative_intensity": null, "raman_active": true, "kinetic_energy": "O 78%, Al 16%"}, {"frequency_cm-1": 560, "symmetry": "Bu (⊥ b)", "relative_intensity": 34, "raman_active": false, "kinetic_energy": "O 53%, Al 30%, Si 17%"}, {"frequency_cm-1": 569, "symmetry": "Bg", "relative_intensity": null, "raman_active": true, "kinetic_energy": "O 58%, Al 31%"}, {"frequency_cm-1": 571, "symmetry": "Bu (⊥ b)", "relative_intensity": 3, "raman_active": false, "kinetic_energy": "O 60%, Al 26%"}, {"frequency_cm-1": 580, "symmetry": "Au (∥ b)", "relative_intensity": 9, "raman_active": false, "kinetic_energy": "O 49%, Al 45%"}, {"frequency_cm-1": 586, "symmetry": "Bg", "relative_intensity": null, "raman_active": true, "kinetic_energy": "O 59%, Al 22%, Si 19%"}, {"frequency_cm-1": 592, "symmetry": "Au (∥ b)", "relative_intensity": 4, "raman_active": false, "kinetic_energy": "O 51%, Si 31%, Al 18%"}, {"frequency_cm-1": 616, "symmetry": "Bg", "relative_intensity": null, "raman_active": true, "kinetic_energy": "O 47%, Al 30%, Si 23%"}, {"frequency_cm-1": 632, "symmetry": "Bu (⊥ b)", "relative_intensity": 3, "raman_active": false, "kinetic_energy": "Al 37%, O 36%, Si 27%"}, {"frequency_cm-1": 636, "symmetry": "Ag", "relative_intensity": null, "raman_active": true, "kinetic_energy": "O 39%, Al 36%, Si 25%"}, {"frequency_cm-1": 644, "symmetry": "Au (∥ b)", "relative_intensity": 3, "raman_active": false, "kinetic_energy": "O 41%, Al 32%, Si 27%"}, {"frequency_cm-1": 659, "symmetry": "Au (∥ b)", "relative_intensity": 9, "raman_active": false, "kinetic_energy": "Al 42%, O 36%, Si 22%"}, {"frequency_cm-1": 673, "symmetry": "Ag", "relative_intensity": null, "raman_active": true, "kinetic_energy": "Al 45%, O 30%, Si 24%"}, {"frequency_cm-1": 679, "symmetry": "Bu (⊥ b)", "relative_intensity": 15, "raman_active": false, "kinetic_energy": "Al 42%, O 31%, Si 27%"}, {"frequency_cm-1": 686, "symmetry": "Bg", "relative_intensity": null, "raman_active": true, "kinetic_energy": "Al 42%, O 33%, Si 26%"}, {"frequency_cm-1": 689, "symmetry": "Bu (⊥ b)", "relative_intensity": 3, "raman_active": false, "kinetic_energy": "Al 45%, Si 29%, O 26%"}, {"frequency_cm-1": 693, "symmetry": "Au (∥ b)", "relative_intensity": 0, "raman_active": false, "kinetic_energy": "O 37%, Al 35%, Si 27%"}, {"frequency_cm-1": 700, "symmetry": "Ag", "relative_intensity": null, "raman_active": true, "kinetic_energy": "Al 44%, O 30%, Si 26%"}, {"frequency_cm-1": 704, "symmetry": "Bu (⊥ b)", "relative_intensity": 27, "raman_active": false, "kinetic_energy": "O 44%, Al 28%, Si 27%"}, {"frequency_cm-1": 711, "symmetry": "Ag", "relative_intensity": null, "raman_active": true, "kinetic_energy": "Al 38%, O 34%, Si 28%"}, {"frequency_cm-1": 717, "symmetry": "Ag", "relative_intensity": null, "raman_active": true, "kinetic_energy": "Al 38%, O 32%, Si 30%"}, {"frequency_cm-1": 721, "symmetry": "Au (∥ b)", "relative_intensity": 2, "raman_active": false, "kinetic_energy": "Al 40%, O 34%, Si 26%"}, {"frequency_cm-1": 724, "symmetry": "Ag", "relative_intensity": null, "raman_active": true, "kinetic_energy": "O 39%, Al 36%, Si 25%"}, {"frequency_cm-1": 725, "symmetry": "Bg", "relative_intensity": null, "raman_active": true, "kinetic_energy": "Al 40%, O 32%, Si 28%"}, {"frequency_cm-1": 740, "symmetry": "Bg", "relative_intensity": null, "raman_active": true, "kinetic_energy": "Al 38%, O 37%, Si 25%"}, {"frequency_cm-1": 755, "symmetry": "Au (∥ b)", "relative_intensity": 17, "raman_active": false, "kinetic_energy": "Al 40%, O 33%, Si 27%"}, {"frequency_cm-1": 778, "symmetry": "Bg", "relative_intensity": null, "raman_active": true, "kinetic_energy": "O 44%, Al 39%, Si 17%"}, {"frequency_cm-1": 791, "symmetry": "Bu (⊥ b)", "relative_intensity": 9, "raman_active": false, "kinetic_energy": "O 43%, Al 38%, Si 19%"}, {"frequency_cm-1": 916, "symmetry": "Au (∥ b)", "relative_intensity": 70, "raman_active": false, "kinetic_energy": "O 67%, Si 30%", "motion": "stretches Si–O"}, {"frequency_cm-1": 918, "symmetry": "Ag", "relative_intensity": null, "raman_active": true, "kinetic_energy": "O 66%, Si 31%", "motion": "stretches Si–O"}, {"frequency_cm-1": 931, "symmetry": "Bu (⊥ b)", "relative_intensity": 32, "raman_active": false, "kinetic_energy": "O 71%, Si 24%", "motion": "stretches Si–O"}, {"frequency_cm-1": 931, "symmetry": "Bg", "relative_intensity": null, "raman_active": true, "kinetic_energy": "O 69%, Si 27%", "motion": "stretches Si–O"}, {"frequency_cm-1": 942, "symmetry": "Au (∥ b)", "relative_intensity": 35, "raman_active": false, "kinetic_energy": "O 69%, Si 29%", "motion": "stretches Si–O"}, {"frequency_cm-1": 942, "symmetry": "Ag", "relative_intensity": null, "raman_active": true, "kinetic_energy": "O 74%, Si 24%", "motion": "stretches Si–O"}, {"frequency_cm-1": 949, "symmetry": "Ag", "relative_intensity": null, "raman_active": true, "kinetic_energy": "O 73%, Si 25%", "motion": "stretches Si–O"}, {"frequency_cm-1": 951, "symmetry": "Bg", "relative_intensity": null, "raman_active": true, "kinetic_energy": "O 71%, Si 26%", "motion": "stretches Si–O"}, {"frequency_cm-1": 953, "symmetry": "Bu (⊥ b)", "relative_intensity": 100, "raman_active": false, "kinetic_energy": "O 69%, Si 29%", "motion": "stretches Si–O"}, {"frequency_cm-1": 964, "symmetry": "Bu (⊥ b)", "relative_intensity": 21, "raman_active": false, "kinetic_energy": "O 69%, Si 29%", "motion": "stretches Si–O"}, {"frequency_cm-1": 968, "symmetry": "Au (∥ b)", "relative_intensity": 16, "raman_active": false, "kinetic_energy": "O 72%, Si 25%", "motion": "stretches Si–O"}, {"frequency_cm-1": 970, "symmetry": "Ag", "relative_intensity": null, "raman_active": true, "kinetic_energy": "O 84%", "motion": "stretches Si–O"}, {"frequency_cm-1": 982, "symmetry": "Ag", "relative_intensity": null, "raman_active": true, "kinetic_energy": "O 72%, Si 25%", "motion": "stretches Si–O"}, {"frequency_cm-1": 987, "symmetry": "Bu (⊥ b)", "relative_intensity": 27, "raman_active": false, "kinetic_energy": "O 79%", "motion": "stretches Si–O"}, {"frequency_cm-1": 987, "symmetry": "Au (∥ b)", "relative_intensity": 1, "raman_active": false, "kinetic_energy": "O 80%", "motion": "stretches Si–O"}, {"frequency_cm-1": 988, "symmetry": "Bg", "relative_intensity": null, "raman_active": true, "kinetic_energy": "O 74%, Si 22%", "motion": "stretches Si–O"}, {"frequency_cm-1": 989, "symmetry": "Bg", "relative_intensity": null, "raman_active": true, "kinetic_energy": "O 78%", "motion": "stretches Si–O"}, {"frequency_cm-1": 992, "symmetry": "Bg", "relative_intensity": null, "raman_active": true, "kinetic_energy": "O 71%, Si 24%", "motion": "stretches Si–O"}, {"frequency_cm-1": 993, "symmetry": "Au (∥ b)", "relative_intensity": 0, "raman_active": false, "kinetic_energy": "O 84%", "motion": "stretches Si–O"}, {"frequency_cm-1": 993, "symmetry": "Ag", "relative_intensity": null, "raman_active": true, "kinetic_energy": "O 79%, Si 15%", "motion": "stretches Si–O"}, {"frequency_cm-1": 995, "symmetry": "Bu (⊥ b)", "relative_intensity": 29, "raman_active": false, "kinetic_energy": "O 84%", "motion": "stretches Si–O"}, {"frequency_cm-1": 1005, "symmetry": "Ag", "relative_intensity": null, "raman_active": true, "kinetic_energy": "O 77%, Si 19%", "motion": "stretches Si–O"}, {"frequency_cm-1": 1025, "symmetry": "Bu (⊥ b)", "relative_intensity": 49, "raman_active": false, "kinetic_energy": "O 77%, Si 18%", "motion": "stretches Si–O"}, {"frequency_cm-1": 1027, "symmetry": "Bg", "relative_intensity": null, "raman_active": true, "kinetic_energy": "O 73%, Si 24%", "motion": "stretches Si–O"}, {"frequency_cm-1": 1027, "symmetry": "Au (∥ b)", "relative_intensity": 13, "raman_active": false, "kinetic_energy": "O 72%, Si 25%", "motion": "stretches Si–O"}, {"frequency_cm-1": 1041, "symmetry": "Bu (⊥ b)", "relative_intensity": 7, "raman_active": false, "kinetic_energy": "O 68%, Si 29%", "motion": "stretches Si–O"}, {"frequency_cm-1": 1046, "symmetry": "Au (∥ b)", "relative_intensity": 9, "raman_active": false, "kinetic_energy": "O 71%, Si 25%", "motion": "stretches Si–O"}, {"frequency_cm-1": 1047, "symmetry": "Bg", "relative_intensity": null, "raman_active": true, "kinetic_energy": "O 75%, Si 20%", "motion": "stretches Si–O"}, {"frequency_cm-1": 1075, "symmetry": "Au (∥ b)", "relative_intensity": 2, "raman_active": false, "kinetic_energy": "O 73%, Si 26%", "motion": "stretches Si–O"}, {"frequency_cm-1": 1082, "symmetry": "Bg", "relative_intensity": null, "raman_active": true, "kinetic_energy": "O 70%, Si 29%", "motion": "stretches Si–O"}, {"frequency_cm-1": 1086, "symmetry": "Bu (⊥ b)", "relative_intensity": 25, "raman_active": false, "kinetic_energy": "O 70%, Si 29%", "motion": "stretches Si–O"}, {"frequency_cm-1": 1092, "symmetry": "Ag", "relative_intensity": null, "raman_active": true, "kinetic_energy": "O 72%, Si 25%", "motion": "stretches Si–O"}]}, "structure": {"cell": {"a": 8.588, "b": 9.606, "c": 9.078, "beta": 90.17}, "sites": [["Ba", "4e", 0.249, 0.0887, 0.1028], ["Al", "4e", 0.0724, 0.6932, 0.0638], ["Al", "4e", 0.4306, 0.0785, 0.7246], ["Si", "4e", 0.0628, 0.0834, 0.7321], ["Si", "4e", 0.4409, 0.6988, 0.0684], ["O", "4e", 0.0039, 0.5727, 0.1945], ["O", "4e", 0.0456, 0.6364, 0.6315], ["O", "4e", 0.0502, 0.1849, 0.5905], ["O", "4e", 0.2408, 0.0885, 0.794], ["O", "4e", 0.265, 0.6646, 0.0199], ["O", "4e", 0.4404, 0.1846, 0.57], ["O", "4e", 0.4558, 0.6407, 0.6278], ["O", "4e", 0.4993, 0.5903, 0.1962]], "relaxed_in": "r²SCAN", "starting_structure": "a measured one from the Crystallography Open Database"}, "ground_state": {"method": "r²SCAN", "program": "dft", "energy_above_hull_meV_per_atom": 0, "magnetic_order": "none"}, "notes_on_the_results": {"notes": ["The Born charges, as means over directions and each element's atoms, are 2.64 for Ba, 2.66 for Al, 3.05 for Si and −1.76 for O. A line's dipole needn't follow from the mean Born charges, since their principal values run from −2.68 to −1.09 for O."]}, "run_times": {"this_property": ["r²SCAN DFPT Γ-point phonons, permittivity and Born charges with their ground state (52 atoms, 16 k-points, further k-points of its own for the field's response): 4.2 min on 16 vCPUs (Intel Xeon)."]}}